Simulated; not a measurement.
{"formula": "SrCaFeNbO6", "space_group": "F-43m", "property": "band gap", "method": {"name": "HSE06, without phonons or spin–orbit coupling", "program": "dft", "known_error": "In our tests on 44 magnetic insulators of 3d metals, HSE06 missed the measured gap, mostly an edge of absorption, by 0.7 eV on average, and was usually too wide."}, "notes": ["Whether the gap is direct is judged in the zone of the magnetic cell, which is twice as large as the crystal's primitive cell and folds its bands.", "Excitations within a partly filled d shell can absorb light far below this gap.", "The remaining notes are on the crystal's structure and ground state.", "r²SCAN+U can choose the wrong magnetic order, or give one to a crystal that really has none."], "structure": {"cell": {"a": 7.909}, "sites": [["Sr", "4a", 0, 0, 0], ["Ca", "4b", 0.5, 0.5, 0.5], ["Fe", "4c", 0.25, 0.25, 0.25], ["Nb", "4d", 0.75, 0.75, 0.75], ["O", "24g", 0.5013, 0.25, 0.25]], "relaxed_in": "r²SCAN+U (U = 2.5 eV on Fe)", "starting_structure": "a calculated one from the Materials Project"}, "values": {"band_gap_eV": 3.52, "gap_type": "indirect", "least_direct_gap_eV": 3.58, "sizes_of_the_largest_moments_within_atomic_spheres_μB": {"Fe": 4.04}}, "ground_state": {"method": "r²SCAN+U", "program": "dft", "energy_above_hull_meV_per_atom": 59, "band_gap_eV": 2.59, "magnetic_order": "antiferromagnetic"}, "run_times": {"this_property": ["HSE06 single point with band energies (20 atoms, 32 k-points, bands at 1 k-point, spin-polarised): 58 s on 16 vCPUs (AMD EPYC)."]}}